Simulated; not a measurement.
{"formula": "LiPbLaSe3", "space_group": "P2_1/m", "property": "effective masses", "method": {"name": "r²SCAN+rVV10 without spin–orbit coupling or phonons, as the bare bands' conductivity masses, averaged over each edge's carriers at 300 K", "program": "The DFT code and BoltzTraP2 26.3.1", "known_error": "In our tests against HSE06 with spin–orbit coupling, r²SCAN's mean masses were 8% off for the electrons of 12 semiconductors and 13% off for the holes of nine, which were mostly too light."}, "notes": ["A carrier's mass is the harmonic mean over directions.", "The distance to the next band is the least at one k-point, among the states within 0.1 eV of the edge.", "Spin–orbit coupling on its heavy atoms can change the masses markedly.", "Coordinates of k are in the reciprocal axes of the conventional cell."], "caution": "Some of these results are doubtful; see the notes after them.", "structure": {"cell": {"a": 8.867, "b": 4.124, "c": 9.072, "beta": 101.27}, "sites": [["Li", "2e", 0.0924, 0.25, 0.0905], ["Pb", "2e", 0.6565, 0.25, 0.6674], ["La", "2e", 0.1696, 0.25, 0.7232], ["Se", "2e", 0.095, 0.25, 0.3721], ["Se", "2e", 0.5961, 0.25, 0.3363], ["Se", "2e", 0.8018, 0.25, 0.0187]], "relaxed_in": "r²SCAN+rVV10", "starting_structure": "a calculated one from the Alexandria database"}, "values": {"electron_mass_mₑ": 1.3, "electron_masses_by_direction_mₑ": {"along b": 0.67, "at 4° from a": 1.4, "at 4° from the normal to the ab plane": 5.6}, "electron_density_of_states_mass_mₑ": 2.0, "effective_density_of_conduction_states_at_300_K_per_cm3": 7e+19, "conduction_bottom_at": "Γ", "distance_to_the_next_conduction_band_eV": 0.16, "hole_mass_mₑ": 0.57, "hole_masses_by_direction_mₑ": {"at 7° from the normal to the ab plane": 2.1, "across that direction": 0.42}, "hole_density_of_states_mass_mₑ": 0.98, "effective_density_of_valence_states_at_300_K_per_cm3": 2.4e+19, "valence_top_at": "near k = (0.53, 0, −0.27)", "distance_to_the_next_valence_band_eV": 0.22}, "ground_state": {"method": "r²SCAN+rVV10", "program": "dft", "energy_above_hull_meV_per_atom": 60, "magnetic_order": "none"}, "notes_on_the_results": {"notes": ["With spin–orbit coupling the conduction bottom is at a point near k = (0.12, 0, −0.17), so the electrons' masses may differ from these.", "The remaining notes are on the crystal's structure and ground state.", "Spin–orbit coupling narrows the gap in r²SCAN+rVV10 little, if at all. In our tests on such compounds of Pb, Bi or Po, that gap was typically 20 to 30% narrower than HSE06's, which may itself be too wide."]}, "run_times": {"this_property": ["r²SCAN+rVV10 single point with band energies, 6 runs (12 atoms, 36 k-points): from 11 s (bands at 249 k-points) to 33 s (bands at 320 k-points) on 16 vCPUs, summing to 2.2 min.", "r²SCAN+rVV10 single point with band energies (12 atoms, 36 k-points, bands at 1 k-point): 15 s on 4 vCPUs (Intel Xeon).", "BoltzTraP2, band interpolation and Boltzmann transport (12 atoms, 4 bands, 789 irreducible k-points): 19 s on 4 vCPUs (AMD EPYC).", "Together these used 38 vCPU-minutes."]}}